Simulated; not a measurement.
{"material": "amorphous SiO₂/largely crystalline HfO₂ with an oxide layer of 75% Ga and 25% La", "family": "dipole layers between amorphous silica and largely crystalline hafnia", "design": {"dopant": "Ga", "codopant": "La", "share": 25}, "added_cations_1e14_per_cm2": {"Ga": 5.44, "La": 1.81}, "method": "Learned potentials made this structure. NEP89 quenched the two films, and PET-MAD relaxed them, and then, with every mass set to 25 u, melted the middle of the stack at 5000 K, held it at 3200 K for 4.5 ps, cooled it to 1400 K in 9 ps and then to 100 K, and relaxed it. r²SCAN at 500 eV (PAW, Γ point, dipole correction) then relaxed it for up to 12 steps, towards 0.12 eV/Å. Atoms tagged 0 stayed where the potentials put them, and those tagged 2 moved as one body. The undoped stacks' and crystalline oxides' values were calculated beforehand in the DFT code, with the same PAW files. A threshold shift is the vacuum step of a blank, which is the same stack with a layer of HfO₂, less this stack's.", "check_against_measurements": "This method missed its check: for six elements, differences between mean shifts were 0.32 V off, where 0.25 was allowed and predicting no change gives 0.44. That supports a large change's direction, and not its size. The other quantities are unchecked. No measured shift was compared for Ga.", "limits": "There is no silicon channel, gate metal or fixed charge, and the layer was put at the interface by hand. The potentials have no explicit long-range electrostatics. PET-MAD's energies favour large dipoles more than r²SCAN's do, so it probably exaggerates differences between layers. The slab's free faces can set its gap. The melt's height is fixed by an assumed volume for each oxide, which the added thickness mostly repeats.", "note": "This is one small glass. Its step scatters from glass to glass by 0.6 to 1.2 V, depending on the layer, so only the mean of many is a prediction. A state's shares are as the DFT code divides it among the atoms, and another division would give other shares.", "zero_of_the_shifts": "The blank only adds HfO₂ to HfO₂, which should shift nothing, yet its vacuum step lies 0.26 ± 0.05 V from that of the stack with no layer, for an unknown cause. So the zero of these shifts is unsure by about that much, and those from the blank were mostly more negative than the measured ones. This layer's mean shift is negative from the blank and positive from the stack with no layer, so the calculation doesn't show which way it moves a threshold.", "threshold_shift_of_all_cells_V": {"mean": -0.151, "standard_error": 0.07, "cells": 128, "mean_from_the_stack_with_no_layer": 0.114}, "r2SCAN": {"vacuum_step_hafnia_less_silica_eV": -0.05, "slab_gap_eV": 3.591, "highest_filled_state_shares": {"Si": 0.0, "O": 0.95, "Hf": 0.05, "Ga": 0.0, "La": 0.0}, "lowest_empty_state_shares": {"Si": 0.06, "O": 0.6, "Hf": 0.08, "Ga": 0.19, "La": 0.07}, "threshold_shift_V": -1.971, "largest_force_left_eV_per_angstrom": 0.104, "dopants": {"Ga": {"effective_coordination_number": 4.08, "oxygen_bond_angstrom": 1.858, "share_of_its_oxygens_on_Si": 0.37, "share_of_its_oxygens_on_Hf": 0.53}, "La": {"effective_coordination_number": 2.59, "oxygen_bond_angstrom": 2.217, "share_of_its_oxygens_on_Si": 0.6, "share_of_its_oxygens_on_Hf": 0.0}}, "Si_O_Si_bridges": 39, "oxygens_on_one_Si": 18, "O_O_bonds": 0}, "structure_from_the_learned_potentials": {"cell_angstrom": [10.5, 10.5, 29.0], "elements": "Si O O Si O O Si O O O O O O O O O O O Si Si O Si O O O O Si Si O O Si O O Si Si O Si O Si Si O O O O Si Si O O O O O O O Si Si O O O Si Si Si O O Si O O O Si O O O Si O Hf Hf O Hf O O O Hf O O Hf O O O O O O Hf Hf Hf O O O O Hf O Hf Hf O O Hf Hf O O Hf O Hf Hf O Hf O Hf O Hf O O O O O Hf O O Hf O O O Hf O O O O O O O O O O O Hf O Hf Ga O O Ga O O O O O Ga Ga Ga Ga O O O La La O O", "tags": "11011001011100100110111101100100010001010000011110010010001101101000101011122212211221222112121122221112122112222112111122112212112121122122111211111111111111111111", "positions_angstrom": [[4.531, 10.378, 15.057], [3.311, 6.926, 9.729], [6.627, 9.704, 5.487], [2.258, 2.937, 12.082], [0.481, 9.25, 14.434], [6.718, 4.893, 7.681], [4.509, 2.993, 8.394], [5.879, 2.938, 9.259], [7.6, 8.615, 7.779], [1.492, 1.822, 13.012], [9.195, 3.906, 12.935], [7.444, 1.655, 17.422], [5.556, 5.339, 5.344], [1.045, 4.351, 6.005], [3.855, 9.611, 9.901], [8.348, 3.036, 8.344], [1.243, 9.675, 5.618], [7.526, 4.67, 10.301], [8.306, 5.967, 10.884], [0.204, 8.68, 6.395], [3.25, 8.128, 11.981], [3.748, 7.428, 18.807], [8.095, 5.896, 17.356], [1.317, 8.793, 10.359], [4.457, 6.346, 7.464], [5.273, 4.39, 14.917], [2.909, 8.356, 10.427], [7.862, 9.688, 6.564], [9.864, 2.401, 6.308], [9.884, 5.633, 11.182], [4.021, 10.445, 8.504], [7.293, 3.114, 5.896], [2.915, 6.08, 5.371], [0.785, 2.26, 9.716], [3.371, 5.82, 8.526], [4.822, 3.277, 6.815], [7.117, 3.914, 8.925], [0.498, 0.704, 9.424], [1.555, 5.878, 6.26], [10.234, 4.135, 11.77], [3.652, 4.265, 8.944], [3.831, 10.454, 5.384], [1.917, 5.953, 7.842], [3.85, 1.557, 8.593], [6.113, 4.17, 6.342], [0.574, 1.869, 14.335], [6.62, 9.038, 10.324], [8.224, 7.047, 9.722], [5.235, 10.232, 16.538], [1.891, 1.73, 6.236], [5.171, 9.845, 7.522], [2.154, 2.365, 10.574], [8.015, 0.734, 7.053], [0.844, 2.901, 6.741], [8.109, 7.224, 13.78], [9.223, 9.119, 5.886], [2.683, 10.059, 7.668], [0.941, 3.118, 8.354], [0.209, 9.614, 9.437], [7.851, 8.603, 9.409], [2.395, 0.167, 6.182], [2.495, 4.629, 19.329], [9.404, 6.894, 14.692], [8.362, 2.306, 6.874], [5.554, 10.052, 13.854], [4.749, 7.971, 5.465], [0.517, 7.113, 6.003], [4.431, 6.442, 5.85], [9.184, 9.432, 9.924], [0.293, 8.938, 8.002], [10.147, 2.967, 10.642], [5.069, 9.499, 5.923], [4.88, 6.759, 19.772], [6.329, 1.963, 19.409], [8.312, 8.756, 19.65], [3.729, 9.062, 21.836], [4.847, 7.314, 22.125], [6.212, 0.311, 23.598], [7.296, 10.476, 19.232], [3.728, 5.568, 21.837], [4.844, 0.313, 22.123], [10.259, 2.579, 17.746], [8.261, 8.76, 13.196], [7.51, 9.057, 23.226], [3.729, 2.065, 21.835], [7.644, 7.002, 20.015], [8.98, 5.56, 21.837], [6.256, 2.057, 21.639], [8.654, 0.307, 23.648], [2.165, 0.316, 19.834], [0.79, 1.954, 19.542], [2.262, 9.061, 23.23], [0.87, 5.671, 19.544], [3.405, 3.815, 23.649], [7.69, 6.482, 12.325], [7.639, 3.674, 19.102], [8.654, 3.806, 23.647], [4.844, 3.816, 22.123], [8.659, 7.309, 23.654], [7.507, 2.056, 23.224], [7.122, 10.2, 17.165], [10.248, 7.439, 20.089], [1.847, 9.702, 17.55], [2.259, 2.063, 23.225], [5.04, 2.781, 13.919], [0.963, 3.814, 23.599], [8.981, 9.057, 21.836], [9.16, 7.467, 16.835], [10.483, 3.85, 20.016], [10.098, 7.309, 22.128], [10.094, 3.808, 22.124], [1.01, 9.052, 21.646], [7.509, 5.558, 23.226], [1.297, 1.124, 15.592], [3.644, 0.366, 18.465], [3.411, 7.316, 23.656], [1.027, 9.127, 19.395], [4.158, 8.954, 18.604], [8.036, 3.776, 15.765], [4.108, 1.453, 14.99], [6.258, 9.055, 21.642], [6.217, 7.309, 23.599], [3.877, 3.9, 18.156], [5.154, 3.794, 19.957], [6.213, 3.812, 23.597], [2.259, 5.564, 23.229], [4.878, 0.624, 20.02], [1.006, 2.057, 21.641], [10.15, 0.278, 19.975], [6.662, 5.299, 15.982], [6.257, 5.559, 21.641], [5.596, 4.988, 17.643], [1.007, 5.557, 21.643], [2.529, 4.193, 16.564], [6.843, 2.234, 13.545], [3.405, 0.315, 23.648], [8.979, 2.056, 21.833], [2.307, 2.149, 18.123], [0.968, 7.308, 23.604], [0.963, 0.313, 23.599], [7.46, 8.308, 17.794], [6.551, 5.47, 19.483], [9.848, 8.845, 18.186], [10.095, 0.308, 22.124], [1.678, 9.801, 15.753], [3.777, 3.19, 12.444], [0.336, 3.302, 15.011], [1.252, 2.838, 16.626], [0.431, 6.276, 17.511], [1.939, 6.615, 14.863], [4.848, 2.097, 18.0], [2.245, 7.424, 19.534], [6.809, 6.925, 14.71], [9.254, 9.888, 14.288], [8.401, 2.857, 14.165], [8.524, 3.145, 17.526], [2.038, 5.997, 16.523], [8.51, 9.491, 15.877], [3.245, 9.416, 14.937], [9.547, 1.24, 14.054], [1.165, 7.349, 13.154], [5.661, 8.581, 12.274], [1.32, 4.3, 12.194], [3.518, 6.555, 17.455]]}, "structure_after_r2SCAN": {"cell_angstrom": [10.5, 10.5, 29.0], "elements": "Si O O Si O O Si O O O O O O O O O O O Si Si O Si O O O O Si Si O O Si O O Si Si O Si O Si Si O O O O Si Si O O O O O O O Si Si O O O Si Si Si O O Si O O O Si O O O Si O Hf Hf O Hf O O O Hf O O Hf O O O O O O Hf Hf Hf O O O O Hf O Hf Hf O O Hf Hf O O Hf O Hf Hf O Hf O Hf O Hf O O O O O Hf O O Hf O O O Hf O O O O O O O O O O O Hf O Hf Ga O O Ga O O O O O Ga Ga Ga Ga O O O La La O O", "tags": "11011001011100100110111101100100010001010000011110010010001101101000101011122212211221222112121122221112122112222112111122112212112121122122111211111111111111111111", "positions_angstrom": [[4.703, 10.292, 15.034], [3.312, 6.926, 9.72], [6.627, 9.704, 5.487], [2.317, 2.884, 12.069], [0.636, 9.096, 14.373], [6.718, 4.893, 7.681], [4.509, 2.993, 8.394], [5.878, 2.941, 9.254], [7.6, 8.615, 7.779], [1.566, 1.741, 12.968], [9.257, 3.855, 12.954], [7.626, 1.387, 17.366], [5.556, 5.339, 5.344], [1.045, 4.351, 6.005], [3.862, 9.613, 9.89], [8.348, 3.036, 8.344], [1.243, 9.675, 5.618], [7.53, 4.672, 10.287], [8.373, 5.936, 10.853], [0.204, 8.68, 6.395], [3.312, 8.099, 11.968], [3.936, 7.163, 18.777], [8.318, 5.667, 17.273], [1.339, 8.786, 10.354], [4.457, 6.346, 7.464], [5.416, 4.312, 14.855], [2.935, 8.359, 10.431], [7.862, 9.688, 6.564], [9.864, 2.401, 6.308], [9.936, 5.549, 11.142], [4.021, 10.445, 8.504], [7.293, 3.114, 5.896], [2.915, 6.08, 5.371], [0.819, 2.236, 9.711], [3.371, 5.82, 8.526], [4.822, 3.277, 6.815], [7.117, 3.914, 8.925], [0.531, 0.686, 9.394], [1.555, 5.878, 6.26], [10.274, 4.066, 11.774], [3.652, 4.265, 8.944], [3.831, 10.454, 5.384], [1.917, 5.953, 7.842], [3.85, 1.557, 8.593], [6.113, 4.17, 6.342], [0.682, 1.734, 14.318], [6.632, 8.918, 10.336], [8.335, 7.025, 9.694], [5.383, 10.051, 16.507], [1.891, 1.73, 6.236], [5.171, 9.845, 7.522], [2.196, 2.35, 10.546], [8.015, 0.734, 7.053], [0.844, 2.901, 6.741], [8.241, 7.107, 13.758], [9.223, 9.119, 5.886], [2.683, 10.059, 7.668], [0.941, 3.118, 8.354], [0.224, 9.601, 9.446], [7.879, 8.568, 9.412], [2.395, 0.167, 6.182], [2.671, 4.373, 19.286], [9.575, 6.736, 14.597], [8.362, 2.306, 6.874], [5.756, 9.981, 13.85], [4.749, 7.971, 5.465], [0.517, 7.113, 6.003], [4.431, 6.442, 5.85], [9.19, 9.439, 9.916], [0.293, 8.938, 8.002], [10.174, 2.898, 10.652], [5.069, 9.499, 5.923], [5.067, 6.51, 19.752], [6.502, 1.694, 19.386], [8.481, 8.49, 19.629], [3.92, 8.777, 21.801], [5.038, 7.029, 22.09], [6.403, 0.026, 23.562], [7.476, 10.227, 19.199], [3.919, 5.282, 21.802], [5.035, 0.028, 22.087], [10.415, 2.312, 17.713], [8.388, 8.64, 13.181], [7.701, 8.771, 23.191], [3.92, 1.78, 21.8], [7.827, 6.732, 19.988], [9.171, 5.275, 21.802], [6.447, 1.772, 21.604], [8.845, 0.022, 23.612], [2.341, 0.033, 19.787], [0.954, 1.663, 19.505], [2.453, 8.776, 23.194], [1.038, 5.39, 19.516], [3.596, 3.53, 23.614], [7.756, 6.41, 12.295], [7.814, 3.411, 19.066], [8.845, 3.52, 23.611], [5.035, 3.53, 22.088], [8.85, 7.024, 23.618], [7.698, 1.771, 23.188], [7.278, 9.943, 17.142], [10.436, 7.162, 20.05], [1.999, 9.471, 17.486], [2.45, 1.778, 23.19], [5.152, 2.714, 13.86], [1.154, 3.528, 23.564], [9.172, 8.771, 21.801], [9.359, 7.249, 16.791], [10.661, 3.569, 19.978], [10.289, 7.023, 22.093], [10.285, 3.523, 22.088], [1.201, 8.766, 21.61], [7.7, 5.272, 23.191], [1.442, 0.953, 15.527], [3.824, 0.112, 18.432], [3.602, 7.03, 23.62], [1.213, 8.847, 19.35], [4.326, 8.687, 18.522], [8.124, 3.542, 15.752], [4.299, 1.37, 14.984], [6.449, 8.77, 21.606], [6.408, 7.024, 23.564], [4.065, 3.656, 18.128], [5.325, 3.527, 19.93], [6.404, 3.526, 23.562], [2.45, 5.278, 23.194], [5.057, 0.347, 19.979], [1.197, 1.772, 21.606], [10.325, -0.007, 19.937], [6.82, 5.127, 15.981], [6.448, 5.273, 21.606], [5.799, 4.73, 17.631], [1.198, 5.272, 21.608], [2.713, 3.943, 16.505], [6.939, 2.168, 13.431], [3.596, 0.029, 23.612], [9.17, 1.771, 21.798], [2.472, 1.898, 18.092], [1.159, 7.023, 23.569], [1.154, 0.028, 23.563], [7.649, 8.061, 17.76], [6.727, 5.202, 19.49], [10.031, 8.574, 18.157], [10.286, 0.022, 22.088], [1.849, 9.629, 15.692], [3.832, 3.153, 12.427], [0.436, 3.145, 15.025], [1.415, 2.618, 16.621], [0.626, 6.024, 17.469], [2.174, 6.48, 14.881], [5.028, 1.852, 17.978], [2.435, 7.156, 19.492], [6.98, 6.793, 14.725], [9.408, 9.736, 14.272], [8.5, 2.704, 14.126], [8.681, 2.889, 17.485], [2.235, 5.751, 16.506], [8.701, 9.296, 15.864], [3.423, 9.337, 14.85], [9.659, 1.096, 14.023], [1.307, 7.136, 13.184], [5.735, 8.454, 12.336], [1.364, 4.241, 12.192], [3.735, 6.253, 17.444]]}, "run_times": ["melt and quench of 2 cells with the learned potential PET-MAD, 64 runs (164 atoms): 2,254 to 5,695 s each on 4 vCPUs (AMD EPYC, Intel Xeon).", "r²SCAN relaxation, 128 runs (164 atoms): 129 to 1,368 s each on 16 vCPUs (AMD EPYC, Intel Xeon).", "HSE06 single point, 4 runs (164 atoms): 398 to 776 s each on 16 vCPUs (AMD EPYC)."]}